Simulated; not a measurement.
{"formula": "K2ReH9", "space_group": "P-62m", "property": "relaxed structure and ground state", "method": {"name": "RPBE", "program": "dft", "in_general": "The crystal is relaxed with density functional theory in a plane-wave PAW code, using RPBE, a GGA functional, with spin. DFT starts from a learned potential's guess (PET-MAD or PET-OMat) where that lies near the starting structure, and from the starting structure too where the guess goes far. A few collinear magnetic orders are tried wherever a moment survives, and the relaxation keeps the starting symmetry unless such an order lowers it. All this is at 0 K, for perfectly ordered crystals, without zero-point energy, spin–orbit coupling, a Hubbard U or long-range dispersion forces."}, "values": {"volume_Å3_per_atom": 13.51, "density_g_per_cm3": 2.8, "formation_energy_eV_per_atom": -0.204, "band_gap_eV": 5.28, "least_direct_gap_eV": 5.46, "magnetic_order": "none"}, "structure": {"cell": {"a": 9.846, "c": 5.794}, "sites": [["K", "3f", 0.4071, 0, 0], ["K", "3g", 0.7373, 0, 0.5], ["Re", "1a", 0, 0, 0], ["Re", "2d", "1/3", "2/3", 0.5], ["H", "3f", 0.8288, 0, 0], ["H", "6i", 0.1236, 0, 0.2079], ["H", "6k", 0.15, 0.5115, 0.5], ["H", "12l", 0.2232, 0.687, 0.2876]], "relaxed_in": "RPBE", "starting_structure": "a measured one from the Crystallography Open Database", "before_relaxation": {"space_group": "P-62m", "cell": {"a": 9.599, "c": 5.549}, "sites": [["K", "3f", 0.4124, 0, 0], ["K", "3g", 0.7373, 0, 0.5], ["Re", "1a", 0, 0, 0], ["Re", "2d", "1/3", "2/3", 0.5], ["H", "3f", 0.825, 0, 0], ["H", "6i", 0.1288, 0, 0.2077], ["H", "6k", 0.1442, 0.5127, 0.5], ["H", "12l", 0.2238, 0.6916, 0.2805]]}}, "measured": ["Measured at an unlisted temperature: a = 9.599 Å and c = 5.549 Å (Bronger et al., Zeitschrift für anorganische und allgemeine Chemie 625, 1143, 1999; COD 1520899). The relaxed volume is 9.9% larger. In the measured cell, the relaxed fractional coordinates put every atom within 0.07 Å of its measured place."], "notes_on_the_results": {"notes": ["Relaxed K₂ReH₉: space group P-62m, 36 atoms in the primitive cell, 13.51 Å³ per atom, 2.80 g/cm³", "Neighbours: K1 has 14 H at 3.02 to 3.18 Å. K2 has 14 H at 2.77 to 3.23 Å. Re1 and Re2 have 9 H at 1.68 to 1.72 Å [ReH₉ tricapped trigonal prism]. H1 has 1 Re at 1.69 Å and 2 K at 3.03 Å. H2 and H4 have 1 Re at 1.71 to 1.72 Å and 3 K at 2.77 to 3.16 Å. H3 has 1 Re at 1.68 Å and 4 K (1 at 3.15, 2 at 3.18 and 1 at 3.23 Å). The shortest K–Re distance is 3.68 Å.", "Formation energy: −0.204 eV per atom, from bcc K (space group Im-3m), hcp Re (space group P6_3/mmc) and H₂ molecules.", "Magnetism: no moments survive from a start with parallel spins.", "Band gap (RPBE): 5.28 eV, indirect, from A to Γ. The least direct gap is 5.46 eV, at Γ."]}, "run_times": {"this_calculation": ["The learned potential PET-MAD, first guess at the structure, which DFT may not use (36 atoms): 11 s on 4 vCPUs (AMD EPYC).", "RPBE single point, 2 runs (36 atoms): 36 s (112 k-points) and 43 s (36 k-points, spin-polarised) on 4 vCPUs (AMD EPYC).", "RPBE relaxation (36 atoms, 36 k-points, 7 steps): 48 s on 4 vCPUs (AMD EPYC).", "RPBE single point with band energies, 2 runs (36 atoms, 36 k-points): 9 s (bands at 45 k-points) and 10 s (bands at 27 k-points) on 16 vCPUs (AMD EPYC).", "Together these used 14 vCPU-minutes."]}}